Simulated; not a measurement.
{"formula": "Sr2SnO4", "space_group": "P4_2/ncm", "property": "vacancy", "of": {"defect": "O vacancy", "site": ["O", "4a", 0.75, 0.25, 0], "charge": 0}, "method": {"name": "r²SCAN supercell, relaxed in a fixed cell", "program": "dft", "known_error": "In 25 pure metals the vacancy's energy was 0.3 eV from the measured one on average and up to 1.1 eV off, and O's in twelve oxides 0.8 eV and up to 1.9; no alloy or metallic compound was checked, and of magnetic compounds only two oxides, whose O vacancies were 0.3 and 0.9 eV too high."}, "notes": ["It is in a supercell of 112 atoms that repeats every 11.5 Å.", "In the compound the chemical potential of O is at most its element's, and wherever it is lower, the vacancy costs less by as much.", "Only the neutral defect was calculated, though in a crystal with a gap a charged one may cost less.", "An element's sites are numbered in the order in which the structure lists them.", "The values leave out spin–orbit coupling.", "The remaining notes are on the crystal's structure and ground state.", "The gap in r²SCAN is typically 20 to 30% too narrow, by our tests."], "values": {"formation_energy_with_its_atom_put_in_its_element_eV": 4.72, "the_same_with_no_atom_moved_eV": 5.13, "element_as": "O₂ molecules", "change_of_net_moment_muB": 0.0}, "structure": {"origin_choice": 2, "cell": {"a": 5.773, "c": 12.502}, "sites": [["Sr", "8i", 0.0116, 0.0116, 0.1468], ["Sn", "4c", 0, 0, 0.5], ["O", "4a", 0.75, 0.25, 0], ["O", "4e", 0.25, 0.25, 0.4753], ["O", "8i", 0.0364, 0.0364, 0.6628]], "relaxed_in": "r²SCAN", "starting_structure": "a calculated one from the Materials Project"}, "ground_state": {"method": "r²SCAN", "program": "dft", "energy_above_hull_meV_per_atom": 0, "magnetic_order": "none"}, "notes_on_the_results": {"notes": ["Of the sites that DFT relaxed, the cheapest is O1.", "Relaxing moves the nearest atoms: 2 Sn by 0.22 Å inwards on average.", "The crystal's gap in r²SCAN is 3.62 eV, and the vacancy leaves 2.0 electrons in it, about 1.5 eV above the valence band.", "A learned potential (PET-OMat) gave DFT its first guesses, and found no other low minimum by pushing the atoms around this vacancy. Also relaxed: O2, 0.16 eV higher (its largest move is Sn's 0.20 Å and its highest filled level lies about 1.6 eV above the valence band); O3, 0.32 eV higher (its largest move is Sn's 0.27 Å and its highest filled level lies about 1.7 eV above the valence band).", "The remaining notes are on the crystal's structure and ground state.", "The crystal's relaxation began in space group Pccn with 28 atoms in the primitive cell, and ended within 0.03 Å of the higher symmetry of space group P4_2/ncm."]}, "run_times": {"this_property": ["The learned potential PET-OMat, relaxations of a supercell with a vacancy (111 atoms, 3 defect positions): 1.8 min on 16 vCPUs (AMD EPYC).", "r²SCAN relaxation in a fixed cell, 4 runs (4 k-points): from 41 s (111 atoms, 5 steps) to 97 s (111 atoms, 6 steps) on 16 vCPUs, summing to 4.7 min.", "r²SCAN single point, 11 runs: from 16 s (28 atoms, 108 k-points) to 2.4 min (111 atoms, 3×3×3 k-mesh) on 16 vCPUs (AMD EPYC), summing to 10 min.", "r²SCAN single point (28 atoms, 16 k-points): 17 s on 4 vCPUs (AMD EPYC).", "Together these used 4.5 vCPU-hours.", "Its runs, timed or not, include those on the perfect crystal, but not any shared ones behind its element's energy."]}}